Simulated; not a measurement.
{"formula": "Na3Hg2RhO6", "space_group": "C2/m", "property": "relaxed structure and formation energy", "method": {"name": "r²SCAN", "program": "dft", "known_error": "On oxides and halides in our tests, it missed measured formation enthalpies by 0.07 eV per atom and volumes by 1% on average. Its competing phases and elements may have used any of our builds. Put on one zero, their energies agreed within 0.13 meV per atom in nine of ten, but about one magnetic run in fifty ended in another state."}, "notes": ["A learned potential took the relaxation's first steps, and DFT finished it. No distortion of lower symmetry was looked for, except any that an order of spins or orbitals brings, so the crystal may be unstable against one.", "The values with spin–orbit coupling rest on a further run, with no atom moved and the spins started along c. All the others leave it out.", "The hull is built from a list of measured and predicted phases of these elements, in the same method. Most of those were relaxed by a learned potential and then loosely by DFT, which in a few left the potential's cell as it was.", "In our tests the cohesive energies of 22 transition metals missed by 0.4 eV per atom on average, and a compound carries its elements' errors in proportion.", "A label such as Na1 counts that element's sites, in the structure's order.", "The formation energy is relative to bcc Na, solid Hg, fcc Rh and O₂ molecules.", "Our list of phases has no other structure of this formula, so none was compared.", "Its gap is called direct or indirect in the zone of the magnetic cell, which is twice as large as the crystal's primitive cell and folds its bands.", "The magnetic orders were compared without spin–orbit coupling, which is strong on Rh, and can change which is lowest.", "r²SCAN can choose the wrong magnetic order, or give one to a crystal that really has none."], "caution": "Some of these results are doubtful; see the notes after them.", "structure": {"cell": {"a": 5.926, "b": 9.923, "c": 5.675, "beta": 113.23}, "sites": [["Na", "2a", 0, 0, 0], ["Na", "4g", 0, 0.3319, 0], ["Hg", "4h", 0, 0.1694, 0.5], ["Rh", "2d", 0, 0.5, 0.5], ["O", "4i", 0.2874, 0, 0.6922], ["O", "8j", 0.2076, 0.3571, 0.727]], "relaxed_in": "r²SCAN", "before_relaxation": {"source": "a calculated one from the Alexandria database", "space_group": "C2/m", "cell": {"a": 6, "b": 10.131, "c": 5.757, "beta": 112.58}, "sites": [["Na", "2a", 0, 0, 0], ["Na", "4g", 0, 0.3337, 0], ["Hg", "4h", 0, 0.1688, 0.5], ["Rh", "2d", 0, 0.5, 0.5], ["O", "4i", 0.2876, 0, 0.6962], ["O", "8j", 0.2085, 0.358, 0.7241]]}}, "values": {"formation_energy_eV_per_atom": -1.009, "energy_above_hull_meV_per_atom": 59, "cohesive_energy_eV_per_atom": 3.23, "band_gap_eV": 0.06, "gap_is_direct": true, "least_direct_gap_eV": 0.06, "density_g_per_cm3": 7.25, "volume_Å3_per_atom": 12.78, "magnetic_order": "antiferromagnetic", "kind_of_order_is_decided_in_this_method": true, "net_moment_μB_per_formula_unit": 0.0, "formation_energy_with_spin_orbit_eV_per_atom": -1.006, "band_gap_with_spin_orbit_eV": 0.06, "dimensions_of_bonding": 3, "is_polar": false, "nearest_neighbours_Å": {"Rh–O": 1.97, "Na–O": 2.3, "Hg–O": 2.32}, "neighbours": {"Na1": "6 O (4 at 2.30 and 2 at 2.88 Å) [NaO₆ octahedron, uneven bonds, angles 76 to 104°]", "Na2": "6 O (2 at 2.34, 2 at 2.38 and 2 at 2.61 Å) [NaO₆ octahedron, uneven bonds, angles 73 to 98°]", "Hg": "6 O (2 at 2.32, 2 at 2.33 and 2 at 2.55 Å)", "Rh": "6 O (2 at 1.97 and 4 at 1.98 Å) [RhO₆ octahedron]", "O1": "1 Rh at 1.97 Å, 2 Hg at 2.33 Å and 3 Na (2 at 2.38 and 1 at 2.88 Å)", "O2": "1 Rh at 1.98 Å, 3 Na (1 at 2.30, 1 at 2.34 and 1 at 2.61 Å) and 2 Hg at 2.32 and 2.55 Å"}, "shortest_distances_of_other_pairs_Å": {"Na–Rh": 3.19, "Na–Hg": 3.19, "Hg–Rh": 3.28, "Na–Na": 3.29, "Hg–Hg": 3.36}, "lowest_mixture_of_other_formulas": [{"formula": "Na3RhO4", "space_group": "C2/m", "share_of_atoms": 0.667, "formation_energy_eV_per_atom": -1.4, "structure_is_from": "our own calculations"}, {"formula": "HgO", "space_group": "Pnma", "share_of_atoms": 0.333, "formation_energy_eV_per_atom": -0.403, "structure_is_from": "the Materials Project"}], "energy_above_that_mixture_meV_per_atom": 59}, "notes_on_the_results": {"notes": ["Through its 6 O, each Na shares edges with 6 Na, 4 Hg and 2 Rh, and corners with 4 Hg and 2 Rh. Through its 6 O, Hg shares edges with 6 Na, 3 Hg and 3 Rh, and corners with 6 Na. Through its 6 O, Rh shares edges with 6 Na and 6 Hg, and corners with 6 Na.", "Spin–orbit coupling changes the gap by at most a third, and on average narrows the direct gaps by under a third of the least one, so the bands are taken not to be inverted by it.", "Without a U, the gap in r²SCAN of a compound with moments on an open d shell can be several times too narrow."]}, "run_times": {"relaxation_and_ground_state": ["The learned potential PET-MAD, first guess at the structure, which DFT may not use (12 atoms): 14 s on 4 vCPUs (Intel Xeon).", "r²SCAN single point, 6 runs (12 atoms): from 9 s (5×5×5 k-mesh, light settings) to 19 s (4×4×4 k-mesh, spin-polarised) on 4 vCPUs (Intel Xeon), summing to 89 s.", "r²SCAN single point, 11 runs (spin-polarised): from 10 s (24 atoms, 75 k-points, light settings) to 48 s (48 atoms, 40 k-points, light settings) on 16 vCPUs (Intel Xeon), summing to 3.7 min.", "r²SCAN relaxation (12 atoms, 294 k-points, spin-polarised, 6 steps): 11 s on 16 vCPUs (AMD EPYC).", "r²SCAN single point with band energies, 5 runs (24 atoms, spin-polarised): from 22 s (108 k-points, bands at 12 k-points) to 94 s (324 k-points, bands at 236 k-points) on 16 vCPUs (Intel Xeon), summing to 4.2 min.", "r²SCAN+SOC single point with band energies, 2 runs (24 atoms, 108 k-points): 1.9 min (bands at 12 k-points) and 2.6 min (with a search for the band edges over many further k-points) on 16 vCPUs (Intel Xeon).", "Together these used 3.4 vCPU-hours."]}}